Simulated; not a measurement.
{"formula": "Na3Rh2VSe6", "space_group": "C2/m", "property": "refractive index and optical absorption", "method": {"name": "r²SCAN by independent particles, moved to HSE06's gap, without excitons, local fields, phonons or spin–orbit coupling", "program": "dft", "known_error": "We have no test on magnets, and in our tests on 54 other crystals with direct gaps over 1.2 eV, it missed the refractive index measured below the gap by 3% on average."}, "notes": ["HSE06 can open a false gap in a magnetic chalcogenide, pnictide or intermetallic compound of V, Cr, Fe, Co or Ni that is really a metal, or make a real gap far too wide: in one of our tests three times the measured one.", "The onsets share the error of HSE06's gap. In our tests on 44 magnetic insulators of 3d metals, HSE06 missed the measured gap, mostly an edge of absorption, by 0.7 eV on average, and was usually too wide.", "Coordinates of k are in the reciprocal axes of the conventional cell.", "The remaining notes are on the crystal's structure and ground state.", "r²SCAN can choose the wrong magnetic order, or give one to a crystal that really has none."], "caution": "Some of these results are doubtful; see the notes after them.", "values": {"refractive_index_at_long_wavelengths": 3.03, "electronic_permittivity": 9.15, "refractive_index_at_589_nm": 3.08, "refractive_index_at_589_nm_by_polarisation": {"nearly perpendicular to the ab plane": 3.04, "along b": 3.05, "at 5° from a": 3.17}, "birefringence_at_long_wavelengths": 0.536, "birefringence_at_589_nm": 0.132, "abbe_number": null, "onset_of_direct_absorption_at_1_per_μm_eV": 1.67, "onset_above_band_gap_eV": 0.12, "onset_of_direct_absorption_at_10_per_μm_eV": 1.8, "direct_absorption_at_589_nm_per_μm": 12, "efficiency_of_an_ideal_solar_cell_0.5_μm_thick_by_direct_absorption_percent": 27.1}, "structure": {"cell": {"a": 6.538, "b": 11.318, "c": 7.024, "beta": 108.05}, "sites": [["Na", "2a", 0, 0, 0], ["Na", "4g", 0, 0.3334, 0], ["Rh", "4h", 0, 0.1667, 0.5], ["V", "2d", 0, 0.5, 0.5], ["Se", "4i", 0.2251, 0, 0.6981], ["Se", "8j", 0.2363, 0.3295, 0.6976]], "relaxed_in": "r²SCAN", "starting_structure": "a calculated one from the Alexandria database"}, "ground_state": {"method": "r²SCAN", "program": "dft", "energy_above_hull_meV_per_atom": 28, "magnetic_order": "ferromagnetic", "kind_of_order_is_decided_in_this_method": false}, "notes_on_the_results": {"notes": ["Every transition is moved up by 1.12 eV, which makes the least direct gap 1.63 eV, as in HSE06. The band gap in HSE06 is 1.55 eV, and without phonons nothing is absorbed between the two.", "The transition across r²SCAN's least direct gap, at a point near k = (0, 0.67, 0), is weak: its Kane energy 2|p|²/m is 0.02 eV, as a mean over polarisations. The first transition at that point whose mean Kane energy is 1 eV or more lies 1.74 eV higher.", "The polarisations' onsets lie close together: their spread, from where one reaches 1 per μm to where all do, is 0.05 eV.", "Up to 9 eV, the mean ε₂, smoothed by 0.1 eV, has peaks of 5.2 at 1.9 eV, 12 at 3.5 eV, 9.4 at 4.9 eV and 5.6 at 6.7 eV.", "Light of 589 nm lies above the direct gap, so the index there is the real part of a complex one, which we haven't tested and which can change fast with the wavelength. The mean index rises by 0.1480 from 656 to 486 nm, for an Abbe number of 14.1, which doesn't count, since the crystal absorbs at or near those wavelengths.", "Sunlight (AM1.5G) offers 27.4 mA/cm² above the band gap of 1.55 eV, of which a film 500 nm thick on a mirror, with no reflection at its front, absorbs 23.7 by direct transitions. With only the radiative loss of a perfect absorber with that gap, a film's efficiency would be 27.1%. That is as uncertain as the absorption near the edge.", "The shift exceeds the gap that it corrects, so the strength of the absorption near the edge is uncertain. Where that absorption is strong, the index is uncertain too, even at long wavelengths. In a magnet one shift for all transitions is crude, and those within an ion's own shell, which colour many such crystals, are missing.", "The remaining notes are on the crystal's structure and ground state.", "The magnetic order is undecided, since the lowest states are too close to rank with confidence.", "The gap depends on the order: in r²SCAN and on the same k-points, another state, with opposed spins and no net moment, has a gap that is 0.10 eV wider.", "Without a U, the gap in r²SCAN of a compound with moments on an open d shell can be several times too narrow."]}, "run_times": {"this_property": ["HSE06 single point with band energies (12 atoms, 30 k-points, bands at 8 k-points, spin-polarised): 2.6 min on 16 vCPUs (Intel Xeon).", "r²SCAN single point with independent-particle optics (12 atoms, 192 k-points, 149 bands, k·p interpolation between the k-points, spin-polarised): 1.8 min on 16 vCPUs (Intel Xeon).", "r²SCAN single point with independent-particle optics (12 atoms, 192 k-points, 1 k-point for the optics, 33 empty bands, spin-polarised): 82 s on 16 vCPUs (Intel Xeon).", "Together these used 92 vCPU-minutes."]}}